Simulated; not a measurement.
{"subject": "Diffusion of one Co adatom on monolayer MoSe₂", "series": ["Adatoms on monolayer MoSe₂, in which the adatom changes", "Co adatoms on free-standing monolayers, in which the monolayer changes"], "substrate": "The cell has Mo₁₆Se₃₂ and one adatom, in 13.22 × 13.22 Å at 60°, and is 18.8 Å high. The sheet is free-standing, with no atom held, and its unstrained r²SCAN+rVV10 lattice constant is 3.304 Å. The clean slab was relaxed in each semilocal method, also from one random shake, which found nothing lower by over 0.02 eV.", "method": {"r²SCAN+rVV10": "Plane-wave PAW in the DFT code, with a cutoff of 510 eV (the middle of a smooth one), 2 × 2 k-points centred on Γ, Gaussian smearing of 0.01 eV extrapolated to zero, and a dipole correction. Spin is collinear, with a free moment. Each site and saddle is converged to 0.03 eV/Å on DFT's own forces, and each saddle's DFT curvature along its path is negative or nearly zero, unless a doubt says otherwise. Forces had an SCF tolerance of 1e-6 eV an atom, which is looser than the default. Each energy had the default, and the program's search for lower electronic states.", "rev-vdW-DF2": "Converged in the same way at its own lattice constant (-0.0%), with a cutoff of 420 eV. Its points began at r²SCAN+rVV10's, and it had no search of its own for other sites or paths.", "PBEsol": "Converged in the same way at its own lattice constant (-1.1%), with a cutoff of 420 eV. Its points began at r²SCAN+rVV10's, and it had no search of its own for other sites or paths.", "HSE06+D3(BJ)": "Single points on r²SCAN+rVV10's structures, at 420 eV, with the search for lower electronic states. D3 has its published weights, under which its coefficients can jump along a path, so the barriers are HSE06's without it. Only each route's highest saddle was repeated.", "search": "The learned potential PET-OMat-S v1.0.0, corrected to this case's 23 r²SCAN+rVV10 points, proposed the structures. From 7 unlike places it found 3 sites and traced 4 paths between sites. Exchange with the surface's atoms isn't covered. Every energy here is DFT's, but which sites a saddle joins, and the stability of each point in other directions, rest on that corrected potential.", "left_out": "The energies have no zero-point or thermal part, and no spin–orbit coupling. The cell is neutral, and the surface has no defects but those named."}, "known_errors": ["Against 87 measured barriers on flat faces, mostly of metals, r²SCAN+rVV10's median error is 26% (0.08 eV), more often too high than too low, which misses our mark of 20%. Between cases that share an adatom or a substrate and differ by over 0.1 eV, it has the right order in 169 of 186 pairs, with a mean error of 47% of the mean difference. The measurements have errors too, and those of different laboratories sometimes differ severalfold. Only 9 of them aren't on metals (Ge(001), Si(001), TiO2(110), graphene), and there the median error is 31% (0.09 eV), or 26% in PBEsol.", "Against 26 measured adsorption energies of metal atoms, nearly all on metals, r²SCAN+rVV10's median error is 26% (0.53 eV; always guessing the measured median gives 15%), and it binds too strongly in 21. That misses our mark of 10%.", "A harder search from other starts, begun on another potential, was made for 10 random cases of this sort. It changed 1 of 8 barriers by over 0.03 eV (+0.03 eV), and 1 more had a value in only one of the searches. Rearranged structures are only met by chance, and it met one over 0.1 eV below the usual search's lowest in none of those cases. In one its lowest site was 0.4 eV (15%) higher.", "In 5 random cases on sheets, a wider cell changed barriers by a mean of 0.01 eV (2% of their mean size) and at most 0.02 eV, and adsorption energies by a mean of 0.03 eV (1% of their mean size) and at most 0.08 eV. In 1 case the larger cell gave no barrier."], "meanings": "An adsorption energy is from the clean slab and the free atom, and is negative where the atom binds. A barrier for hopping is the highest saddle on the lowest route that was found from the adatom's lowest site to a copy of it, less that site's energy. A structure counts as rearranged, and not as a site, if an atom of the slab has left its place, or if the adatom lies over 2 Å below where it would touch the slab from above (by covalent radii).", "doubts": ["Some of these results are doubtful; see the notes after them."], "energies_eV": {"barrier for hopping, in the easiest direction": {"r²SCAN+rVV10": 0.681, "rev-vdW-DF2": 1.129, "PBEsol": 1.425, "HSE06": 0.125}, "adsorption energy": {"r²SCAN+rVV10": -1.994, "rev-vdW-DF2": -2.326, "PBEsol": -2.938, "HSE06+D3(BJ)": -1.209}}, "agreement_between_methods": ["The barrier for hopping spans 1.300 eV among these 4 methods, or 155% of their mean size.", "The adsorption energy spans 1.729 eV among these 4 methods, or 82% of their mean size.", "They agree on the sign of each energy that more than one of them gives."], "rates_per_second": {"about": "At 25, 100, 250 and 400 °C, for crossing one copy of that saddle from the site that its barrier counts from, by transition-state theory with no tunnelling or recrossing. Every method takes r²SCAN+rVV10's prefactors, which treat the adatom alone, on a held slab, as a quantum harmonic oscillator. The prefactors haven't been checked against measurements, and an error of 0.1 eV in a barrier changes a rate 49-fold at 25 °C and 5.6-fold at 400 °C.", "hopping, in the easiest direction": {"prefactor": "4.1e13, 4.0e13, 3.9e13, 3.8e13 (from vibrations of 5.3, 5.6 and 6.5 THz at the site, and 1.2 and 4.2 THz across the saddle)", "note": "The barrier is under 3 kT from 250 °C in HSE06. The motion is then no longer by separate hops, and the rate is only a scale.", "r²SCAN+rVV10": "1.3e2, 2.5e4, 1.1e7, 3.1e8", "rev-vdW-DF2": "3.4e-6, 2.2e-2, 5.2e2, 1.4e5", "PBEsol": "3.4e-11, 2.3e-6, 7.3e-1, 8.2e2", "HSE06": "3.2e11, 8.2e11, 2.4e12, 4.4e12", "fastest_over_slowest": "9.4e21, 3.6e17, 3.3e12, 5.4e9"}}, "routes_in_r²SCAN+rVV10": {"barrier for hopping, in the easiest direction": "Routes of this height span the whole plane. On the corrected potential one of them has 2 moves, of 1.9 and 2.0 Å, and advances by (1.7, -2.9) Å."}, "sites_and_saddles_in_r²SCAN+rVV10": {"lowest site": {"place": "the site above Mo", "nearest_neighbours_A": "2 Se at 2.21, 1 Se at 2.26, 1 Mo at 2.60", "height_over_the_clean_slab's_outermost_atom_A": 0.99, "most_displaced_atom_of_the_slab": "Se, by 0.16 Å", "adatom's_Bader_charge_e": 0.39, "adatom's_Hirshfeld_moment_muB": 1.28, "cell's_moment_muB": 1.0, "highest_filled_and_lowest_empty_level_at_the_sampled_k_points_from_the_vacuum_eV": {"r²SCAN+rVV10": [-4.51, -3.89], "HSE06+D3(BJ)": [-4.32, -3.42]}, "atoms_around_the_adatom_A": "Co 0.00 0.00 0.00; Se 1.72 1.06 -0.90; Se -0.06 -2.02 -0.90; Se -1.79 1.03 -0.92; Mo -0.02 0.01 -2.60; Se 3.26 -1.88 -0.99; Se -0.04 3.86 -0.99; Se -3.36 -1.89 -0.99"}, "saddle of the hop": {"energy_over_the_lowest_site_eV": 0.681, "place": "0.8 Å from a hexagon's centre", "nearest_neighbours_A": "1 Se at 2.41, 1 Se at 2.42", "height_over_the_clean_slab's_outermost_atom_A": 1.77, "most_displaced_atom_of_the_slab": "Se, by 0.02 Å", "adatom's_Bader_charge_e": 0.34, "adatom's_Hirshfeld_moment_muB": 2.38, "cell's_moment_muB": 3.0, "highest_filled_and_lowest_empty_level_at_the_sampled_k_points_from_the_vacuum_eV": {"r²SCAN+rVV10": [-4.31, -3.79], "HSE06+D3(BJ)": [-4.12, -3.42]}, "adatom's_rough_share_of_the_motion_along_the_path": 0.96, "atoms_around_the_adatom_A": "Co 0.00 0.00 0.00; Se 1.64 -0.10 -1.76; Se -1.65 -0.10 -1.76; Se -0.01 2.73 -1.75; Se -0.01 -2.97 -1.75; Mo -0.01 -1.07 -3.43"}, "other site 1": {"energy_over_the_lowest_site_eV": 0.555, "place": "a hexagon's centre", "nearest_neighbours_A": "3 Se at 2.48", "height_over_the_clean_slab's_outermost_atom_A": 1.63, "most_displaced_atom_of_the_slab": "Se, by 0.03 Å", "adatom's_Bader_charge_e": 0.39, "adatom's_Hirshfeld_moment_muB": 2.21, "cell's_moment_muB": 3.0, "highest_filled_and_lowest_empty_level_at_the_sampled_k_points_from_the_vacuum_eV": {"r²SCAN+rVV10": [-4.21, -3.75]}, "atoms_around_the_adatom_A": "Co 0.00 0.00 0.00; Se 0.00 1.88 -1.61; Se -1.63 -0.95 -1.61; Se 1.64 -0.95 -1.61; Mo -1.65 0.95 -3.29; Mo 1.66 0.95 -3.29; Mo 0.00 -1.92 -3.29; Se -3.30 1.90 -1.63; Se 3.31 1.90 -1.63; Se 0.00 -3.82 -1.63"}}, "clean_surface": {"band_edges_on_a_Γ_centred_3x3_mesh_from_the_vacuum_eV": {"r²SCAN+rVV10": [-5.58, -4.01], "HSE06+D3(BJ)": [-5.72, -3.81]}, "the_same_at_the_k_points_of_the_adatom's_runs,_which_can_miss_the_edges": {"r²SCAN+rVV10": [-5.69, -3.86], "HSE06+D3(BJ)": [-5.86, -3.64]}}, "free_atom": {"moment_muB": {"r²SCAN+rVV10": 3.0, "rev-vdW-DF2": 3.0, "PBEsol": 3.0, "HSE06+D3(BJ)": 3.0}}, "notes_on_the_results": {"doubts": ["In r²SCAN+rVV10, rev-vdW-DF2, PBEsol and HSE06+D3(BJ) the spin differs between a site and its saddle. The barrier assumes that it changes freely, and a crossing of the two states elsewhere on the path could lie higher."]}, "run_times": ["r²SCAN+rVV10 scan of a sheet's lattice constant in the DFT code (3 atoms): 17 s on 8 vCPUs (AMD EPYC).", "r²SCAN+rVV10 relaxation of a clean slab (48 atoms): 177 s on 16 vCPUs (AMD EPYC).", "search for sites and paths on the learned potential PET-OMat-S v1.0.0 (49 atoms): 45 s on 8 vCPUs (AMD EPYC).", "r²SCAN+rVV10 single points that steer the search in the DFT code, 6 runs (49 atoms): 250 to 958 s each on 16 vCPUs (AMD EPYC, AMD EPYC 9755, Intel Xeon, Intel Xeon 6975P-C).", "search for sites and paths on the learned potential PET-OMat-S v1.0.0, corrected to the DFT points so far, 4 runs (49 atoms): 63 to 779 s each on 8 vCPUs (AMD EPYC, Intel Xeon).", "r²SCAN+rVV10 points that settle a minimum, and its search for lower states, in the DFT code, 2 runs (49 atoms): 383 to 793 s each on 16 vCPUs (AMD EPYC).", "r²SCAN+rVV10 points that settle a saddle, and its search for lower states, in the DFT code (49 atoms): 880 s on 16 vCPUs (AMD EPYC).", "r²SCAN+rVV10 single point of a clean slab, with the search for lower states, in the DFT code (48 atoms): 438 s on 16 vCPUs (AMD EPYC 9755).", "r²SCAN+rVV10 states of a free atom in the DFT code (1 atoms): 152 s on 8 vCPUs (AMD EPYC).", "r²SCAN+rVV10 single point of a clean slab, for its band edges, in the DFT code (48 atoms): 9 s on one H200.", "r²SCAN+rVV10 single points for the adatom's vibrations in the DFT code, 2 runs (49 atoms): 794 to 1,603 s each on 16 vCPUs (Intel Xeon).", "rev-vdW-DF2 scan of a sheet's lattice constant in the DFT code (3 atoms): 22 s on 8 vCPUs (AMD EPYC).", "rev-vdW-DF2 relaxation of a clean slab, 2 runs (48 atoms): 13 to 74 s each on 16 vCPUs (AMD EPYC).", "rev-vdW-DF2 single point of a clean slab, with the search for lower states, in the DFT code (48 atoms): 49 s on 16 vCPUs (AMD EPYC).", "rev-vdW-DF2 states of a free atom in the DFT code (1 atoms): 109 s on 8 vCPUs (AMD EPYC).", "rev-vdW-DF2 points that settle a minimum, and its search for lower states, in the DFT code (49 atoms): 1,161 s on 16 vCPUs (Intel Xeon).", "rev-vdW-DF2 points that settle a saddle, and its search for lower states, in the DFT code (49 atoms): 585 s on 16 vCPUs (Intel Xeon).", "PBEsol scan of a sheet's lattice constant in the DFT code (3 atoms): 14 s on 8 vCPUs (AMD EPYC).", "PBEsol relaxation of a clean slab, 2 runs (48 atoms): 9 to 67 s each on 16 vCPUs (AMD EPYC).", "PBEsol single point of a clean slab, with the search for lower states, in the DFT code (48 atoms): 39 s on 16 vCPUs (AMD EPYC).", "PBEsol states of a free atom in the DFT code (1 atoms): 26 s on 8 vCPUs (AMD EPYC).", "PBEsol points that settle a minimum, and its search for lower states, in the DFT code (49 atoms): 1,940 s on 16 vCPUs (Intel Xeon).", "PBEsol points that settle a saddle, and its search for lower states, in the DFT code (49 atoms): 284 s on 16 vCPUs (AMD EPYC).", "HSE06+D3(BJ) single point of a clean slab, with the search for lower states, in the DFT code (48 atoms): 41 s on one H200.", "HSE06+D3(BJ) states of a free atom in the DFT code (1 atoms): 49 s on 8 vCPUs (AMD EPYC).", "HSE06+D3(BJ) single point of a clean slab, for its band edges, in the DFT code (48 atoms): 15 s on one H200.", "HSE06+D3(BJ) single points, with the search for lower states, in the DFT code (49 atoms): 105 s on one H100."]}